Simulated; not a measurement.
{"formula": "BiScS3", "space_group": "R3c", "property": "band gap", "method": {"name": "HSE06, without phonons or spin–orbit coupling, but for the values that name the coupling", "program": "dft", "known_error": "In our tests on 56 compounds of Tl, Pb or Bi, HSE06 without spin–orbit coupling missed the measured gap by 0.5 eV on average, and was usually too wide."}, "notes": ["HSE06's band edges were sought on its k-mesh, at points where the ground state's bands lie at or near their edges, and where its own levels pointed to a narrower gap. So a place that symmetry doesn't fix is usually taken from those bands, and is only rough.", "The change that spin–orbit coupling makes to the gap is from HSE06 made self-consistent with it.", "In our tests on 16 gaps under 4 eV, HSE06 with the coupling was 0.2 eV narrower than measured on average, and it can be 1 eV narrower in an ionic crystal.", "Coordinates of k are in the reciprocal axes of the conventional cell."], "values": {"band_gap_eV": 2.43, "gap_type": "indirect, but nearly direct", "valence_top_at": "near k = (0.14, 0.14, 0)", "conduction_bottom_at": "near k = (0.17, 0, 0.17)", "least_direct_gap_eV": 2.45, "least_direct_gap_at": "near k = (0.17, 0.06, 0.16)", "band_gap_with_spin_orbit_eV": 1.61, "gap_type_with_spin_orbit": "indirect", "least_direct_gap_with_spin_orbit_eV": 1.65}, "structure": {"cell": {"a": 6.83, "c": 17.834}, "sites": [["Bi", "6a", 0, 0, 0], ["Sc", "6a", 0, 0, 0.1996], ["S", "18b", 0.0614, 0.3481, 0.2727]], "relaxed_in": "r²SCAN", "starting_structure": "a calculated one, made by putting other elements into a structure from the Materials Project or the Crystallography Open Database and relaxing it with the learned potential PET-OMat"}, "ground_state": {"method": "r²SCAN", "program": "dft", "energy_above_hull_meV_per_atom": 38, "band_gap_eV": 1.89, "band_gap_with_spin_orbit_eV": 1.23, "magnetic_order": "none"}, "notes_on_the_results": {"notes": ["At their nearest, the two edges' k-points lie 0.15 Å⁻¹ apart."]}, "run_times": {"this_property": ["HSE06 single point with band energies, 2 runs (10 atoms, bands at 5 k-points): 20 s (50 k-points) and 21 s (16 k-points) on 16 vCPUs (AMD EPYC).", "HSE06+SOC single point with band energies (10 atoms, 16 k-points, bands at 5 k-points): 2.6 min on 16 vCPUs (AMD EPYC).", "Together these used 53 vCPU-minutes."]}}